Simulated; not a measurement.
{"formula": "Tl5Ce2Br12", "space_group": "C2/m", "property": "orbital make-up of the electronic states", "method": {"name": "r²SCAN+U (U = 1 eV on Ce), with Löwdin's projections of the states", "program": "dft", "known_error": "We haven't tested it with a U on an f shell, and without a U another choice of orbitals often changes a share by 10 to 60% of itself, and typically moves a centre by 0.1 eV, or by 0.3 for an early metal's d and 0.7 for a metal's p."}, "notes": ["The DFT code projects the states on free atoms' orbitals, made orthogonal by Löwdin's method, and our own script averages over energy, so counts and shares are approximate.", "A shell's centre is the mean energy of the middle 80% of its filled states, over all its element's atoms, and its marks are the means around their 10% and 90% points. Its count includes its share of the bonds, so a formally empty shell has one too.", "Energies are from the valence-band top, and states are counted down to −12 eV, or −17 for Tl 6s, Tl 6p, Ce 5d and Br 4p. A shell may have gaps between its marks, so its centre is a mean and needn't be a level. Weight in a distant band can pull a mark far out, and the centre too.", "The U lowers the filled states of the shell that it acts on and raises the empty ones, so these figures depend on its size.", "The shares of the highest filled and the lowest empty state are means over any states that are degenerate with them. Those within 0.3 eV can differ, since a flatter band nearby can outweigh that state.", "The rest of the states lies in shells that aren't named, such as most elements' outer s, or in no orbital, as between the atoms. Most metals' empty p shells aren't projected on, so their neighbours' counts and shares take in part of that weight.", "The d shell of Ce is wide enough to take in part of the neighbours' states, so its weight in the filled states can be too high.", "These states are calculated without spin–orbit coupling, which would split Br 4p, Ce 4f and Tl 6p.", "The remaining notes are on the crystal's structure and ground state.", "In our tests on UO₂, CeO₂ and CeF₃, the gap in r²SCAN+U was about 1 to 3 eV too narrow (against the measured gaps in Chen and Kaltsoyannis, J. Phys. Chem. C 126, 11426, 2022; Lukens et al., Chemical Science, 2023; and Itoh et al., Journal of Luminescence, 2009).", "r²SCAN+U can choose the wrong magnetic order, or give one to a crystal that really has none."], "caution": "The crystal's structure or ground state is in some doubt; see the notes after the results.", "values": {"filled_shells": {"Tl 6s": {"electrons_per_atom": 1.9, "centre_eV": -4.09, "lower_mark_eV": -5.4, "upper_mark_eV": -0.9}, "Tl 6p": {"electrons_per_atom": 0.8, "centre_eV": null, "lower_mark_eV": null, "upper_mark_eV": -1.5}, "Ce 5d": {"electrons_per_atom": 1.6, "centre_eV": null, "lower_mark_eV": null, "upper_mark_eV": -2.1}, "Ce 4f": {"electrons_per_atom": 1.2, "centre_eV": -0.4, "lower_mark_eV": -2.0, "upper_mark_eV": -0.2}, "Br 4p": {"electrons_per_atom": 5.3, "centre_eV": -2.27, "lower_mark_eV": -3.7, "upper_mark_eV": -1.2}}, "shares_within_0.3_eV_of_the_valence_band_top_percent": {"Ce 4f": 65, "Br 4p": 22, "Tl 6s": 11, "Tl 6p": 1, "the rest": 1}, "shares_within_0.3_eV_of_the_conduction_band_bottom_percent": {"Br 4p": 59, "Tl 6s": 33, "Tl 6p": 4, "Ce 5d": 1, "the rest": 2}, "shares_of_the_highest_filled_state_percent": {"Br 4p": 60, "Tl 6s": 33, "Tl 6p": 4, "Ce 5d": 1, "Ce 4f": 1, "the rest": 2}, "shares_of_the_lowest_empty_state_percent": {"Br 4p": 60, "Tl 6s": 32, "Tl 6p": 4, "Ce 5d": 2, "the rest": 3}, "other_spins_edge_below_the_valence_band_top_eV": 0.68, "other_spins_edge_above_the_conduction_band_bottom_eV": 1.51, "top_and_bottom_have_opposite_spins": true}, "structure": {"cell": {"a": 17.712, "b": 8.738, "c": 10.14, "beta": 109.66}, "sites": [["Tl", "2a", 0, 0, 0], ["Tl", "4i", 0.2787, 0, 0.1142], ["Tl", "4i", 0.3134, 0, 0.6906], ["Ce", "4h", 0, 0.2545, 0.5], ["Br", "4i", -0.0027, 0, 0.6885], ["Br", "4i", 0.4942, 0, 0.2952], ["Br", "8j", 0.1279, 0.236, 0.0555], ["Br", "8j", 0.1706, 0.2719, 0.595]], "relaxed_in": "r²SCAN+U (U = 1 eV on Ce)", "starting_structure": "a calculated one from the Alexandria database"}, "ground_state": {"method": "r²SCAN+U", "program": "dft", "energy_above_hull_meV_per_atom": 96, "magnetic_order": "ferromagnetic", "kind_of_order_is_decided_in_this_method": false}, "notes_on_the_results": {"notes": ["Part of Tl 6p lies far down, among the s bands, which pull its lower mark down to −14.2 eV, and can pull its centre too, which comes out at −4.33 eV, so neither is given as a value.", "Part of Ce 5d lies far down, among the s bands, which pull its lower mark down to −13.7 eV, and can pull its centre too, which comes out at −4.11 eV, so neither is given as a value.", "The remaining notes are on the crystal's structure and ground state.", "The crystal's relaxation moved far from the starting structure.", "The magnetic order is undecided, since the lowest states are too close to rank with confidence.", "The electrons with a U may settle in several states, and this is the lowest that a search found in this cell."]}, "run_times": {"this_property": ["r²SCAN+U single point with density of states (19 atoms, 48 k-points, 294-point k-mesh for the density of states, spin-polarised): 5.0 min on 16 vCPUs (Intel Xeon)."]}}